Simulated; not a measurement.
{"formula": "CaLa2O4", "space_group": "Fd-3m", "property": "electric field gradients and quadrupole couplings", "method": {"name": "r²SCAN", "program": "dft", "known_error": "In our tests on 74 crystals, 83 quadrupole couplings of various elements lay typically 10% from the measured ones, and within 25% four times in five, though small ones can be far off."}, "notes": ["The gradients are for atoms at rest. Vzz is the tensor's principal value of largest size. A coupling is the size of eQVzz/h, for the isotope's tabulated quadrupole moment Q (Stone, IAEA, INDC(NDS)-0833, 2021).", "The remaining notes are on the crystal's structure and ground state.", "The gap in r²SCAN is typically 20 to 30% too narrow, by our tests."], "caution": "The crystal's structure or ground state is in some doubt; see the notes after the results.", "values": {"sites": {"Ca": {"Vzz_1e21_V_per_m2": 0.0}, "La": {"Vzz_1e21_V_per_m2": -5.32, "asymmetry": 0.0, "Vzz_axis": "along ⟨111⟩", "isotope": "139La", "quadrupole_coupling_size_MHz": 26.5, "highest_NQR_line_MHz": 5.68}, "O": {"Vzz_1e21_V_per_m2": 1.18, "asymmetry": 0.0, "isotope": "17O", "quadrupole_coupling_size_MHz": 0.728, "highest_NQR_line_MHz": 0.218}}}, "structure": {"origin_choice": 2, "cell": {"a": 10.143}, "sites": [["Ca", "8a", 0.125, 0.125, 0.125], ["La", "16d", 0.5, 0.5, 0.5], ["O", "32e", 0.2598, 0.2598, 0.2598]], "relaxed_in": "r²SCAN", "starting_structure": "a calculated one from the Open Quantum Materials Database"}, "ground_state": {"method": "r²SCAN", "program": "dft", "energy_above_hull_meV_per_atom": 158, "magnetic_order": "none"}, "notes_on_the_results": {"notes": ["Among the atoms of La, Vzz lies along 4 different directions.", "The remaining notes are on the crystal's structure and ground state.", "Another structure of this formula, one built by analogy with a form of BaLa₂O₄, in space group Pnma, lies 27 meV per atom below the crystal."]}, "run_times": {"this_property": ["r²SCAN single point with electric field gradients (14 atoms, 6×6×6 k-mesh): 7 s on 4 vCPUs (AMD EPYC)."]}}